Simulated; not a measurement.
{"film": "Ir", "face": "Ir(111)", "precursor": "Ir(cod)Cp", "co_reactants": ["HCHO"], "abbreviations": {"cod": "1,5-cyclooctadiene, C8H12", "CpH": "cyclopentadiene, C5H6", "Cp": "cyclopentadienyl, C5H5"}, "about": "A calculated cycle of thermal atomic layer deposition (ALD), in growth on one face of the film itself, so it says nothing of nucleation on another material. Its values are calculated, and use a measurement only where they say so. The precursor and the process may never have been tried, and volatility wasn't calculated. * marks an adsorbed species, (g) a gas and (s) a solid. Formulas show which atoms are joined, and no multiple bonds.", "caveat": "In rev-vdW-DF2's tests of this slab with Cl, CO and an adatom, a finer k-mesh than the energies' moved an energy of adsorption by up to 0.02 eV (1.0%), a wider cell (where the site was the same) by 0.05 eV (2.3%), and more held layers by 0.06 eV (2.9%), where the percentages are of those energies' mean size.", "series": ["Thermal ALD on Ir(111) with HCHO, in which the metal's precursor changes", "Thermal ALD on Ir(111) from Ir(cod)Cp, in which the co-reactant changes", "Thermal ALD from Ir(cod)Cp and HCHO, in which the film or its face changes"], "conditions": "Ir(cod)Cp at 10 Pa for 2 s, then HCHO at 100 Pa for 10 s, each followed by 5 s in vacuum.", "method": {"slab": "The slab was cut from the crystal at rev-vdW-DF2's lattice (a = 3.859 Å), and is 11.1 Å thick, with its lowest 67% of atoms held.", "dft": "Plane-wave PAW DFT in our DFT code. Each adsorbed fragment and each step was calculated alone on a slab about 11 to 14 Å wide. Learned potentials proposed poses and paths, and rev-vdW-DF2 gave the structures and the adsorbates' harmonic vibrations. r²SCAN+rVV10, optB88-vdW and RPBE are single points on those. optB88-vdW is close kin to rev-vdW-DF2, so their agreement shows little. RPBE has no dispersion, and can leave a molecule unbound on those structures, which acts as a false barrier to its landing, so its kinetics means little for bulky precursors.", "network": "The steps were listed by rule: the loss of each ligand, the scissions of small fragments, chosen transfers of H and of ligands, and the ways to volatile products. A step outside that list may be faster. A metal complex or silane that any of our cycles doses is taken only in the pose in which it lands, even where a step makes it on the face. Some have a form that is lower by 0.2 to about 2 eV, so such a step can be far too slow. A larger ligand breaks down only by the one or two routes that a rough search with the learned potential PET-MAD found easiest, and takes H in one order. That choice matters: for one Ru precursor, adding other cycles' carbon fragments cut the growth 7 to 600 times, and the precursor's own deposition thousands of times.", "rates": "Harmonic transition-state theory, on the adsorbates' own modes less a saddle's lowest, with those under 50 cm⁻¹ raised to that, and ideal gases with their full entropy. There's no tunnelling, and equivalent paths count once. Diffusion and a molecule's landing in its adsorbed state are assumed to have no barrier. An atom joins or leaves a solid, with no barrier, as a bare adatom. On a flat face a lone one usually lies well above the solid, so the last ligand may leave more easily at a real step or island. A metal atom can also do so with one of the face's O, as at a kink, and in a further run with one halogen. Either can give etching, which may or may not be real. Where DFT's layers of a compound film's own elements, or of Al or Zn, gather into islands, atoms also pass straight between those and the solids, which can speed etching as well as growth, though a step's values are a lone adatom's. Other atoms first have to leave theirs.", "simulation": "Our own mean-field rate equations, with 15 sites a nm² and nothing fitted to measurements, ran from the clean face for up to 100 cycles. Residues can go on building up for thousands, so even a growth that isn't marked as still changing may later fall, or stop. By-products never return, one with a metal, Si or B but no C or H leaves no faster than its vapour pressure in that functional allows (where it isn't also a reactant, and the calculated solids and 100 Pa of O2 can make it up; RPBE's is often many powers of ten above the others', and can give false etching), and the face keeps its structure. In a cycle, residues stay on top and block the face, and a solid that their chemical potentials favour is only noted. The precursor was also run by itself, on the steps that all its cycles on this face share, and once more with its metal's carbides, nitrides, oxides and phosphides free to grow and one atomic layer of the film within reach. Any carbon of its own can also become graphite, with no barrier, in a third such run, and in no other. In those three its own O, and its N except on a nitride, are crowded as its other fragments are. No other solid has a surface of its own, so the model can miss the growth of an oxide that ends a real window. The cycles ended sooner only where they repeated exactly, or were very slow to integrate. Any others are marked as still changing if their deposit varied by over 5% plus 0.005 atoms a nm² in the last 30, unless they swing. A swing's mean can depend on the time steps. Bare foreign adatoms that are under 1e-20 a site name no solid, unless the face also holds islands of them, or bare carbon chains.", "crowding": "A fragment's binding weakens as in DFT's layers of it, or of one with the same two or more atoms other than H, and steeply beyond the densest, which a small cell can make too sharp for a large ligand. Any other, and NH3, is raised by the layer's spreading pressure times its van der Waals footprint, and if it's volatile by at most its binding. Any attraction in DFT's layers is left out, unless single atoms gather into islands. A gas with a calculated vapour pressure counts as volatile above 1e-4 Pa, a sharp switch that can itself start or stop the growth. Only this cycle's own layers lend their curves, so another cycle on this face may crowd the same fragment differently. A molecule that may lie on top of the layer takes almost no room, so one that evaporates slowly can pile up past a layer. A metal complex's saddle is raised as its reactants are, and any other by the mean of its two sides. There are no hydrogen bonds between unlike species, so NH3 and H2O are hindered too much. In 5678 of our rev-vdW-DF2 calculations of a fragment or a saddle in a layer of another, made after this rule was chosen, the mean rise was 0.52 eV, and 0.80 eV by this rule, whose mean error was 0.50 eV (77% of the rises' mean size). 40% of those layers were of O, CO, Cl or F, and 75% on pure metals. A full layer can jam, since a step's products need their whole size in it, which can give a false lack of growth. Growth can be very sensitive to those sizes: making one residue 7% smaller cut one cycle's a hundredfold, and giving fragments that differ only in H their own sizes, in place of one, moved some onsets by over 200 K, in several functionals alike. The model also assumes that H crowds only H, that bare metal atoms crowd only each other, that a co-reactant's own O, N, halogen, Si, B, Al or Zn species crowd only each other (but for O beside a halide or oxide precursor), and that all the rest crowd each other. In DFT's layers those groups do crowd each other. The assumption stands in for a real layer's defects and for reactions on top of it, so the groups' amounts can add up to more than a real face holds. One further run has a single group. Where a layer was calculated in two cells, and its lone fragment binds more strongly in the wider one than in the narrower, that gain is left out, as is any smaller repulsion."}, "checks_against_measurements": ["This model missed our pass mark against published processes (70% of each outcome right, and temperatures within 50 K, better than guessing their median and 75% in order). So did an earlier version, whose cases guided its changes. It ran at its own doses, on flat faces, and is fitted to no case, but wasn't built blind to any. Growth counted, self-limited or not, at any temperature that the paper tried, unless one foreign solid stayed favoured. The figures are rev-vdW-DF2's. Its new cases are too few for a pass. Of 6 processes that grew the metal, it grew it in 3, but all of those are just old cases with one more dose. In 6 that grew an oxide or a nitride, it grew no metal, but nothing else either. For 7 precursors, its temperatures of decomposition were a mean 219 K from the published ones (42% of the absolute temperature; +162 K with its sign), or 120 K (23%; +40 K) if their carbon can become graphite, against 85 K for guessing their median. Many of the published ones are only upper bounds, and one is disputed. On the old cases, which are no test of the changes, it grew the metal in 19 of the 24 that did (RPBE in 4, and rev-vdW-DF2 in 2 if every adsorbate crowds every other), and wrongly in 3 of the 11 that didn't. It was off by 78 K (16%; +58 K) in 18 lowest reported temperatures of growth, against 47 K for guessing, and by 267 K (50%; +255 K) in 8 of decomposition, or 126 K (24%; +37 K) with graphite, against 86 K. Temperatures outside 50 to 650 °C count as those ends, and without graphite 9 of the 15 precursors didn't decompose below 650 °C. Most of the processes that grew the metal burn the ligands of Ru, Rh or Ir, and none confirms the model's growth from a chloride, or of a silicide or an aluminide.", "Against the tabulated enthalpies of 26 whole reactions of 12 precursors (halides, carbonyls and RuO₄), for each molecule of precursor, the mean absolute error was 1.57 eV (47% of the mean size) in rev-vdW-DF2, 1.59 (47%) in r²SCAN+rVV10, 1.94 (57%) in optB88-vdW and 1.76 (52%) in RPBE. Every one was too far uphill in every method, so the methods' spread doesn't show this error. VASP repeated three of them in all but RPBE, and was a further 0.05 to 0.36 eV uphill (2% to 13% of the error). In rev-vdW-DF2, 93 differences between them of over 0.3 eV (5.1 on average) were 15% off, and 95% had the right sign. So rev-vdW-DF2 missed our pass mark (0.5 eV and 15%). For 3 that burn two precursors' ligands, the mean absolute error was 5.53 eV (8.9% of the mean size) in rev-vdW-DF2, 4.46 (7.1%) in r²SCAN+rVV10, 5.67 (9.1%) in optB88-vdW and 4.88 (7.8%) in RPBE. So rev-vdW-DF2 missed our pass mark (the same).", "Against 15 barriers of small molecules on Ru, Rh, Ir and NiAl, derived from measurements (three are those of functionals that match molecular beams, one of them RPBE), the mean absolute error was 0.41 eV (46% of the mean size) in rev-vdW-DF2, 0.50 (55%) in r²SCAN+rVV10, 0.35 (39%) in optB88-vdW and 0.16 (18%) in RPBE. On average rev-vdW-DF2 put the 7 from the gas 0.56 eV (77%) too low, the 5 splittings on the surface 0.29 eV (31%) too low and the 3 recombinations 0.28 eV (22%) too high. In rev-vdW-DF2, 29 differences between them of over 0.2 eV (0.87 on average) were 58% off, and 86% had the right sign. So rev-vdW-DF2 missed our pass mark (0.2 eV and 25%, with differences under 50% off and 85% right in sign). RPBE met it. Trends between faces are barely tested. No measured case had a halogen, a precursor or a large ligand, or was on Mo or a silicide.", "Against 9 binding energies of H, O and small molecules on Ru, Rh and Ir, derived from measurements, the mean absolute error was 0.33 eV (29% of the mean size) in rev-vdW-DF2, 0.49 (43%) in r²SCAN+rVV10, 0.33 (29%) in optB88-vdW and 0.29 (25%) in RPBE. In rev-vdW-DF2, all of them were too strong. RPBE's error is mostly that of NH₃ and two alkanes, which it binds too weakly or not at all. In rev-vdW-DF2, 7 differences between them of over 0.2 eV (0.61 on average) were 25% off, and 100% had the right sign. So rev-vdW-DF2 missed our pass mark (0.2 eV and 25%, with differences under 50% off and 85% right in sign). Trends between faces are barely tested. No measured case had a halogen, a precursor or a large ligand, or was on Mo or a compound."], "this_network": {"fragments": 82, "steps": {"with a saddle": 111, "with no saddle on their lowest proposed path": 1, "with an estimated top": 3}, "layers": 13}, "how_steps_are_given": "Each functional's list is the reaction energy and the barrier (electronic, in eV), and log10 of the rate constant per second at 200, 300 and 400 °C. All are for the bare face, and count from reactants that lie apart, so crowding changes them. A rate is the constant times each reactant's coverage, and a landing's is for one site at its dose's pressure. The bonds and the prefactor are rev-vdW-DF2's, and the prefactor goes with the electronic barrier at 300 °C. The lists of fastest steps rank only scissions, chosen transfers and desorption, and not additions or most other reverse steps, which may be faster.", "cycle": {"simulation": "rev-vdW-DF2's at 400 °C", "outcome": "no growth of Ir, with solid C favoured", "route": "A closed route for one unit of film, which doesn't run at any useful rate. It's pieced together from the commonest steps in any of that simulation's cycles, with a preference for taking up a co-reactant and for ordinary by-products. It builds more of a large ligand than it takes up, by running that ligand's breakdown backwards. That is unlikely to be real, as the listed steps can make few other large molecules.", "net": {"reaction": "Ir(cod)Cp(g) + 7/6 HCHO(g) → Ir(s) + 17/6 CpH(g) + 7/6 H2O(g)", "electronic energy, and free energy at 200, 300 and 400 °C with each gas at 1 bar, in eV": {"rev-vdW-DF2": [-0.06, -1.79, -2.12, -2.45], "r²SCAN+rVV10": [0.06, -1.66, -1.99, -2.32], "optB88-vdW": [-0.04, -1.77, -2.1, -2.43], "RPBE": [-0.53, -2.26, -2.59, -2.92]}, "agreement": "The functionals agree on the sign at 300 °C, where they differ by up to 0.60 eV, or 27% of its mean size.", "by_other_methods": {"about": "Enthalpy at 298 K, partly from measurement. The gases and the solid's free atoms are in each method, in Gaussians, with rev-vdW-DF2's vibrations. The atoms condense by their elements' measured enthalpies of sublimation (CRC Handbook, 2000), and a compound forms from its elements in rev-vdW-DF2. It has no spin–orbit coupling, whose lowering of a heavy atom would put deposition further downhill. No rate or simulation uses it. Against the tabulated enthalpies of 12 reductions of gaseous halides and oxides by H₂, the mean absolute error was 0.46 eV (20% of the mean size) in ωB97M-V, 0.55 (23%) in ωB97M(2) and 0.35 (15%) in CCSD(T). So ωB97M-V missed our pass mark (0.5 eV and 15%). On the 26 reactions by which the slabs' methods were checked, the mean absolute error was 0.72 eV (21% of the mean size) in ωB97M-V, 0.85 (25%) in ωB97M(2) and 0.32 (9.4%) in CCSD(T). On the 3 that burn ligands, the mean absolute error was 1.68 eV (2.7% of the mean size) in ωB97M-V, 1.68 (2.7%) in ωB97M(2) and 0.32 (2.1%) in CCSD(T) (on the 1 that gave a value). No scored case had Rh or Ir.", "enthalpy_at_25_°C_eV": {"CCSD(T)": 0.34, "ωB97M-V": 0.08, "ωB97M(2)": 1.0}}}, "doses": [{"dose": "Ir(cod)Cp", "sum": "Ir(cod)Cp(g) + 11/6 CCHCHCHC* → Ir(s) + 3/4 CCH2CH2CCCHCHC* + 17/6 CpH(g) + 1/2 CCHCHC*", "steps": [{"step": "Ir(cod)Cp(g) → Ir(cod)(Cp)*", "rev-vdW-DF2": [-1.22, 0.0, 3.6, 3.6, 3.5], "r²SCAN+rVV10": [-1.56, 0.0, 3.6, 3.6, 3.5], "optB88-vdW": [-1.28, 0.0, 3.6, 3.6, 3.5], "RPBE": [0.5, 0.5, -6.6, -5.7, -4.9]}, {"step": "Ir(cod)(Cp)* → Ir(cyclo[CCHCHCHCH])(cod)* + H*", "rev-vdW-DF2": [-2.82, 0.0, 12.9, 12.8, 12.8], "r²SCAN+rVV10": [-3.14, 0.0, 13.0, 12.9, 12.9], "optB88-vdW": [-2.65, 0.01, 12.8, 12.8, 12.8], "RPBE": [-1.84, 0.04, 12.5, 12.5, 12.6], "bonds_at_the_saddle": "C–H 1.34 Å", "log10_prefactor": 12.9}, {"step": "Ir(cyclo[CCHCHCHCH])(cod)* → Ir(cod)* + cyclo[CCHCHCHCH]*", "rev-vdW-DF2": [0.53, 0.65, 6.7, 7.9, 8.7], "r²SCAN+rVV10": [0.52, 0.68, 6.4, 7.7, 8.5], "optB88-vdW": [0.52, 0.54, 7.9, 8.8, 9.5], "RPBE": [0.31, 0.46, 8.7, 9.6, 10.1], "bonds_at_the_saddle": "Ir–C 2.81 Å", "log10_prefactor": 13.6}, {"step": "Ir(cod)* → Ir(cyclo[CCH2CH2CHCHCH2CH2CH])* + H*", "rev-vdW-DF2": [-0.17, 0.68, 6.3, 7.3, 8.0], "r²SCAN+rVV10": [-0.32, 0.57, 7.5, 8.2, 8.8], "optB88-vdW": [-0.05, 0.84, 4.6, 5.8, 6.7], "RPBE": [0.31, 1.16, 1.1, 3.0, 4.3], "bonds_at_the_saddle": "C–H 1.44 Å", "log10_prefactor": 13.2}, {"step": "Ir(cyclo[CCH2CH2CHCHCH2CH2CH])* → Ir* + cyclo[CCH2CH2CHCHCH2CH2CH]*", "note": "Its top is the highest of several saddles.", "rev-vdW-DF2": [1.13, 1.83, -5.1, -1.8, 0.5], "r²SCAN+rVV10": [1.2, 1.95, -6.4, -2.9, -0.4], "optB88-vdW": [1.15, 1.72, -4.0, -0.9, 1.3], "RPBE": [1.54, 1.99, -6.8, -3.2, -0.7], "bonds_at_the_saddle": "Ir–C 2.68 Å", "log10_prefactor": 14.2}, {"step": "cyclo[CCH2CH2CHCHCH2CH2CH]* → cyclo[CCH2CH2CHCCH2CH2CH]* + H*", "rev-vdW-DF2": [-0.47, 0.14, 12.6, 12.7, 12.7], "r²SCAN+rVV10": [-0.57, 0.07, 13.0, 13.1, 13.1], "optB88-vdW": [-0.37, 0.25, 11.4, 11.7, 11.8], "RPBE": [-0.28, 0.3, 10.9, 11.2, 11.5], "bonds_at_the_saddle": "C–H 1.40 Å", "log10_prefactor": 13.9}, {"step": "cyclo[CCH2CH2CHCCH2CH2CH]* → cyclo[CCH2CH2CHCCHCH2CH]* + H*", "rev-vdW-DF2": [-0.38, 0.32, 10.5, 11.0, 11.3], "r²SCAN+rVV10": [-0.43, 0.3, 10.7, 11.1, 11.4], "optB88-vdW": [-0.33, 0.41, 9.6, 10.2, 10.7], "RPBE": [-0.3, 0.4, 9.7, 10.3, 10.7], "bonds_at_the_saddle": "C–H 1.51 Å", "log10_prefactor": 13.8}, {"step": "cyclo[CCH2CH2CHCCHCH2CH]* → cyclo[CCCH2CH2CCHCH2CH]* + H*", "rev-vdW-DF2": [-0.29, 0.32, 10.6, 11.1, 11.4], "r²SCAN+rVV10": [-0.42, 0.21, 11.7, 12.0, 12.2], "optB88-vdW": [-0.24, 0.41, 9.7, 10.3, 10.8], "RPBE": [-0.27, 10.2, 10.8, 11.2], "bonds_at_the_saddle": "C–H 1.46 Å", "log10_prefactor": 13.9}, {"step": "cyclo[CCCH2CH2CCHCH2CH]* → cyclo[CCCH2CH2CCCH2CH]* + H*", "rev-vdW-DF2": [-0.07, 0.69, 6.9, 8.0, 8.8], "r²SCAN+rVV10": [-0.18, 0.62, 7.6, 8.6, 9.3], "optB88-vdW": [-0.02, 0.77, 6.0, 7.3, 8.2], "RPBE": [-0.04, 0.74, 6.3, 7.5, 8.4], "bonds_at_the_saddle": "C–H 1.39 Å", "log10_prefactor": 14.0}, {"step": "cyclo[CCCH2CH2CCCH2CH]* → CCH2CH2CCCH2CHC*", "rev-vdW-DF2": [-0.8, 1.03, 2.8, 4.6, 5.9], "r²SCAN+rVV10": [-0.93, 1.01, 2.9, 4.7, 6.0], "optB88-vdW": [-0.78, 1.07, 2.3, 4.3, 5.6], "RPBE": [-0.93, 1.03, 2.8, 4.6, 5.9], "bonds_at_the_saddle": "C–C 1.93 Å", "log10_prefactor": 13.6}, {"step": "CCH2CH2CCCH2CHC* → CCH2CH2CCCHCHC* + H*", "rev-vdW-DF2": [0.07, 1.09, 3.6, 5.4, 6.6], "r²SCAN+rVV10": [0.11, 1.2, 2.4, 4.3, 5.7], "optB88-vdW": [0.02, 1.11, 3.4, 5.1, 6.4], "RPBE": [0.02, 1.12, 3.2, 5.0, 6.3], "bonds_at_the_saddle": "C–H 1.46 Å", "log10_prefactor": 14.9}, {"step": "CCH2CH2CCCHCHC* → CCH2CH2C* + CCHCHC*", "times": "1/4", "rev-vdW-DF2": [-0.35, 1.54, -2.4, 0.3, 2.3], "r²SCAN+rVV10": [-0.51, 1.61, -3.2, -0.3, 1.7], "optB88-vdW": [-0.17, 1.6, -3.1, -0.3, 1.8], "RPBE": [-0.23, 1.59, -3.0, -0.1, 1.9], "bonds_at_the_saddle": "C–C 1.94 Å", "log10_prefactor": 13.9}, {"step": "CCH2CH2C* → CCH2CHC* + H*", "times": "1/4", "rev-vdW-DF2": [0.28, 0.99, 3.7, 5.4, 6.5], "r²SCAN+rVV10": [0.16, 0.93, 4.4, 5.9, 6.9], "optB88-vdW": [0.35, 1.08, 2.8, 4.6, 5.9], "RPBE": [0.43, 1.15, 2.1, 4.0, 5.3], "bonds_at_the_saddle": "C–H 1.63 Å", "log10_prefactor": 14.1}, {"step": "CCH2CHC* → CCHCHC* + H*", "times": "1/4", "rev-vdW-DF2": [-0.14, 0.8, 5.8, 7.1, 8.0], "r²SCAN+rVV10": [-0.23, 0.75, 6.4, 7.6, 8.4], "optB88-vdW": [-0.08, 0.9, 4.8, 6.2, 7.3], "RPBE": [-0.02, 0.93, 4.5, 6.0, 7.0], "bonds_at_the_saddle": "C–H 1.47 Å", "log10_prefactor": 14.1}, {"step": "CCHCHCHC* + H* → CHCHCHCHC*", "times": "11/6", "rev-vdW-DF2": [0.17, 0.69, 4.9, 6.2, 7.1], "r²SCAN+rVV10": [0.21, 0.7, 4.9, 6.1, 7.0], "optB88-vdW": [0.2, 0.75, 4.3, 5.7, 6.7], "RPBE": [0.25, 0.75, 4.3, 5.7, 6.7], "bonds_at_the_saddle": "C–H 1.32 Å", "log10_prefactor": 12.3}, {"step": "CHCHCHCHC* → cyclo[CCHCHCHCH]*", "times": "11/6", "rev-vdW-DF2": [0.77, 1.65, -4.1, -1.1, 1.1], "r²SCAN+rVV10": [0.87, 1.73, -4.9, -1.7, 0.5], "optB88-vdW": [0.73, 1.65, -4.1, -1.1, 1.1], "RPBE": [0.75, 1.65, -4.1, -1.0, 1.1], "bonds_at_the_saddle": "C–C 2.00 Å", "log10_prefactor": 13.4}, {"step": "cyclo[CCHCHCHCH]* + H* → (Cp)*", "times": "17/6", "rev-vdW-DF2": [-0.6, 0.55, 7.6, 8.6, 9.3], "r²SCAN+rVV10": [-0.56, 0.6, 7.1, 8.2, 8.9], "optB88-vdW": [-0.66, 0.55, 7.6, 8.6, 9.3], "RPBE": [-0.68, 0.53, 7.8, 8.8, 9.5], "bonds_at_the_saddle": "C–H 1.57 Å", "log10_prefactor": 13.4}, {"step": "(Cp)* + H* → CpH*", "times": "17/6", "rev-vdW-DF2": [0.94, 3.0, 4.7, 5.9], "r²SCAN+rVV10": [0.46, 0.98, 2.5, 4.3, 5.6], "optB88-vdW": [0.29, 0.99, 2.5, 4.3, 5.6], "RPBE": [0.26, 0.93, 3.0, 4.8, 6.0], "bonds_at_the_saddle": "C–H 1.46 Å", "log10_prefactor": 13.0}, {"step": "CpH* → CpH(g)", "times": "17/6", "rev-vdW-DF2": [2.48, 2.48, -7.1, -2.6, 0.5], "r²SCAN+rVV10": [2.87, 2.87, -11.3, -6.1, -2.5], "optB88-vdW": [2.35, 2.35, -5.7, -1.5, 1.4], "RPBE": [0.99, 0.99, 8.7, 10.4, 11.6], "log10_prefactor": 19.2}, {"step": "Ir* → Ir(s)", "reaction_energy_eV": {"rev-vdW-DF2": -1.83, "r²SCAN+rVV10": -1.93, "optB88-vdW": -1.73, "RPBE": -1.72}}]}, {"dose": "HCHO", "sum": "3/4 CCH2CH2CCCHCHC* + 1/2 CCHCHC* + 7/6 HCHO(g) → 11/6 CCHCHCHC* + 7/6 H2O(g)", "steps": [{"step": "CCH2CH2CCCHCHC* → CCH2CH2C* + CCHCHC*", "times": "3/4", "values": "as above"}, {"step": "CCH2CH2C* → CCH2CHC* + H*", "times": "3/4", "values": "as above"}, {"step": "CCH2CHC* → CCHCHC* + H*", "times": "3/4", "values": "as above"}, {"step": "CCHCHC* → CHCHC* + C*", "times": "1/6", "rev-vdW-DF2": [0.53, 1.65, -3.9, -0.9, 1.2], "r²SCAN+rVV10": [0.42, 1.69, -4.3, -1.3, 0.9], "optB88-vdW": [0.54, 1.65, -4.0, -0.9, 1.2], "RPBE": [0.57, 1.69, -4.3, -1.2, 0.9], "bonds_at_the_saddle": "C–C 2.13 Å", "log10_prefactor": 13.6}, {"step": "CHCHC* → CHC* + CH*", "times": "1/6", "rev-vdW-DF2": [0.0, 1.27, 0.6, 2.9, 4.5], "r²SCAN+rVV10": [-0.08, 1.32, 0.2, 2.5, 4.1], "optB88-vdW": [0.05, 1.3, 0.4, 2.7, 4.3], "RPBE": [0.01, 1.29, 0.5, 2.8, 4.4], "bonds_at_the_saddle": "C–C 2.00 Å", "log10_prefactor": 14.1}, {"step": "HCHO(g) → HCHO*", "times": "7/6", "rev-vdW-DF2": [-1.08, 0.0, 5.2, 5.1, 5.1], "r²SCAN+rVV10": [-1.33, 0.0, 5.2, 5.1, 5.1], "optB88-vdW": [-1.03, 0.0, 5.2, 5.1, 5.1], "RPBE": [-0.27, 0.0, 2.5, 2.3, 2.1]}, {"step": "HCHO* → CH2* + O*", "times": "7/6", "rev-vdW-DF2": [-0.17, 0.98, 3.4, 5.2, 6.4], "r²SCAN+rVV10": [-0.21, 1.03, 2.9, 4.8, 6.1], "optB88-vdW": [-0.15, 0.95, 3.8, 5.5, 6.6], "RPBE": [-0.14, 0.98, 3.5, 5.2, 6.4], "bonds_at_the_saddle": "C–O 2.16 Å", "log10_prefactor": 13.8}, {"step": "CHC* → CH* + C*", "times": "1/6", "rev-vdW-DF2": [-0.72, 0.72, 5.1, 6.4, 7.3], "r²SCAN+rVV10": [-0.79, 0.73, 5.1, 6.4, 7.3], "optB88-vdW": [-0.68, 0.74, 5.0, 6.3, 7.2], "RPBE": [-0.65, 0.76, 4.8, 6.1, 7.1], "bonds_at_the_saddle": "C–C 2.29 Å", "log10_prefactor": 12.8}, {"step": "CH2* → CH* + H*", "times": "7/6", "rev-vdW-DF2": [-0.74, 0.07, 12.2, 12.3, 12.4], "r²SCAN+rVV10": [-0.85, 0.06, 12.4, 12.4, 12.5], "optB88-vdW": [-0.67, 0.11, 11.9, 12.0, 12.1], "RPBE": [-0.67, 0.1, 11.9, 12.0, 12.2], "bonds_at_the_saddle": "C–H 1.13 Å", "log10_prefactor": 13.0}, {"step": "CH* → C* + H*", "times": "3/2", "rev-vdW-DF2": [0.47, 1.1, 2.6, 4.5, 5.8], "r²SCAN+rVV10": [0.37, 1.05, 3.2, 4.9, 6.2], "optB88-vdW": [0.5, 1.17, 1.9, 3.9, 5.3], "RPBE": [0.54, 1.17, 1.9, 3.9, 5.3], "bonds_at_the_saddle": "C–H 1.53 Å", "log10_prefactor": 14.2}, {"step": "CCHCHC* + H* → CHCHCHC*", "times": "11/6", "rev-vdW-DF2": [0.28, 0.6, 6.7, 7.8, 8.5], "r²SCAN+rVV10": [0.63, 6.4, 7.5, 8.3], "optB88-vdW": [0.21, 0.64, 6.3, 7.4, 8.2], "RPBE": [0.22, 0.61, 6.5, 7.7, 8.4], "bonds_at_the_saddle": "C–H 1.46 Å", "log10_prefactor": 13.0}, {"step": "CHCHCHC* + C* → CCHCHCHC*", "times": "11/6", "rev-vdW-DF2": [-0.59, 1.07, 1.6, 3.6, 5.1], "r²SCAN+rVV10": [-0.45, 1.19, 0.3, 2.5, 4.1], "optB88-vdW": [-0.71, 0.96, 2.7, 4.6, 5.9], "RPBE": [-0.73, 0.98, 2.5, 4.4, 5.7], "bonds_at_the_saddle": "C–C 2.58 Å", "log10_prefactor": 13.0}, {"step": "H* + O* → OH*", "times": "7/6", "rev-vdW-DF2": [0.26, 1.18, 1.0, 3.1, 4.6], "r²SCAN+rVV10": [0.29, 1.33, -0.6, 1.8, 3.5], "optB88-vdW": [0.25, 1.21, 0.7, 2.9, 4.4], "RPBE": [0.2, 1.17, 1.1, 3.2, 4.7], "bonds_at_the_saddle": "O–H 1.43 Å", "log10_prefactor": 13.5}, {"step": "OH* + H* → H2O*", "times": "7/6", "rev-vdW-DF2": [-0.23, 0.56, 7.7, 8.6, 9.3], "r²SCAN+rVV10": [-0.18, 0.68, 6.4, 7.5, 8.4], "optB88-vdW": [-0.23, 0.57, 7.5, 8.5, 9.2], "RPBE": [-0.38, 0.49, 8.4, 9.3, 9.8], "bonds_at_the_saddle": "O–H 1.48 Å", "log10_prefactor": 13.6}, {"step": "H2O* → H2O(g)", "times": "7/6", "rev-vdW-DF2": [0.53, 0.53, 10.0, 10.8, 11.3], "r²SCAN+rVV10": [0.7, 0.7, 8.2, 9.3, 10.1], "optB88-vdW": [0.52, 0.52, 10.1, 10.9, 11.4], "RPBE": [0.08, 0.08, 13.0, 13.1, 13.1], "log10_prefactor": 15.5}]}]}, "competing_reactions": {"fastest_steps_of_each_reactant_and_ligand": {"Ir(cod)(Cp)*": [{"step": "Ir(cod)(Cp)* → Ir(cyclo[CCHCHCHCH])(cod)* + H*", "values": "as above"}, {"step": "Ir(cod)(Cp)* → Ir(cyclo[CCH2CH2CHCHCH2CH2CH])(Cp)* + H*", "rev-vdW-DF2": [-2.67, 9.7, 10.1, 10.4], "r²SCAN+rVV10": [-3.0, 0.2, 11.5, 11.6, 11.6], "optB88-vdW": [-2.5, 0.62, 7.0, 7.9, 8.5], "RPBE": [-1.42, 1.46, -2.0, 0.5, 2.2], "bonds_at_the_saddle": "C–H 1.35 Å", "log10_prefactor": 13.3}, {"step": "Ir(cod)(Cp)* → Ir(cod)Cp(g)", "rev-vdW-DF2": [1.22, 1.22, 4.9, 7.2, 8.8], "r²SCAN+rVV10": [1.56, 1.56, 1.3, 4.2, 6.2], "optB88-vdW": [1.28, 1.28, 4.2, 6.6, 8.3], "RPBE": [-0.5, 0.0, 13.0, 13.1, 13.1], "log10_prefactor": 17.9}], "HCHO*": [{"step": "HCHO* → HCO* + H*", "rev-vdW-DF2": [-0.62, 0.18, 11.6, 11.8, 12.0], "r²SCAN+rVV10": [-0.71, 0.21, 11.3, 11.6, 11.8], "optB88-vdW": [-0.61, 0.2, 11.4, 11.7, 11.9], "RPBE": [-0.69, 0.14, 12.0, 12.2, 12.3], "bonds_at_the_saddle": "C–H 1.15 Å", "log10_prefactor": 13.5}, {"step": "HCHO* → HCHO(g)", "rev-vdW-DF2": [1.08, 1.08, 7.0, 8.8, 10.0], "r²SCAN+rVV10": [1.33, 1.33, 4.3, 6.6, 8.1], "optB88-vdW": [1.03, 1.03, 7.5, 9.2, 10.4], "RPBE": [0.27, 0.27, 13.0, 13.1, 13.1], "log10_prefactor": 18.3}, {"step": "HCHO* → CH2* + O*", "values": "as above"}], "cod*": [{"step": "cod* → cyclo[CCH2CH2CHCHCH2CH2CH]* + H*", "rev-vdW-DF2": [-0.43, 0.13, 12.6, 12.6, 12.6], "r²SCAN+rVV10": [-0.46, 0.09, 13.0, 12.9, 12.9], "optB88-vdW": [-0.35, 0.25, 11.3, 11.5, 11.7], "RPBE": [-0.35, 0.22, 11.5, 11.8, 11.9], "bonds_at_the_saddle": "C–H 1.46 Å", "log10_prefactor": 13.7}, {"step": "cod* → cod(g)", "rev-vdW-DF2": [2.07, 2.07, -2.9, 0.9, 3.6], "r²SCAN+rVV10": [2.54, 2.54, -7.9, -3.2, 0.1], "optB88-vdW": [1.95, 1.95, -1.6, 2.0, 4.5], "RPBE": [-0.05, 0.0, 13.0, 13.1, 13.1], "log10_prefactor": 19.2}], "(Cp)*": [{"step": "(Cp)* → cyclo[CCHCHCHCH]* + H*", "rev-vdW-DF2": [0.6, 1.15, 2.8, 4.7, 6.0], "r²SCAN+rVV10": [0.56, 1.15, 2.8, 4.7, 6.0], "optB88-vdW": [0.66, 1.21, 2.1, 4.1, 5.6], "RPBE": [0.68, 1.21, 2.2, 4.2, 5.6], "bonds_at_the_saddle": "C–H 1.57 Å", "log10_prefactor": 14.8}, {"step": "(Cp)* → CHCHCHCHCH*", "rev-vdW-DF2": [0.11, 1.13, 1.6, 3.7, 5.1], "r²SCAN+rVV10": [0.09, 1.17, 1.3, 3.4, 4.8], "optB88-vdW": [0.15, 1.19, 1.0, 3.2, 4.7], "RPBE": [0.19, 1.21, 0.9, 3.0, 4.5], "bonds_at_the_saddle": "C–C 2.02 Å", "log10_prefactor": 13.6}]}, "the_precursor_alone": {"about": "One dose and purge of the precursor on the clean face at 400 °C, in rev-vdW-DF2's simulation.", "gases_given_off_less_taken_up_per_nm2": {"H2(g)": 7.1, "Ir(cod)Cp(g)": -1.4}, "left_on_each_nm2": {"CCHCHC*": 2.6, "CCHCHCHC*": 1.4, "CCH2CH2CCCHCHC*": 0.14}, "one_of_its_routes": "Ir(cod)Cp(g) → Ir(s) + CCHCHCHC* + 2 CCHCHC* + 5 H2(g)", "steps": [{"step": "Ir(cod)Cp(g) → Ir(cod)(Cp)*", "values": "as above"}, {"step": "Ir(cod)(Cp)* → Ir(cyclo[CCHCHCHCH])(cod)* + H*", "values": "as above"}, {"step": "Ir(cyclo[CCHCHCHCH])(cod)* → Ir(cod)* + cyclo[CCHCHCHCH]*", "values": "as above"}, {"step": "Ir(cod)* → Ir(cyclo[CCH2CH2CHCHCH2CH2CH])* + H*", "values": "as above"}, {"step": "Ir(cyclo[CCH2CH2CHCHCH2CH2CH])* → Ir* + cyclo[CCH2CH2CHCHCH2CH2CH]*", "values": "as above"}, {"step": "cyclo[CCH2CH2CHCHCH2CH2CH]* → cyclo[CCH2CH2CHCCH2CH2CH]* + H*", "values": "as above"}, {"step": "cyclo[CCH2CH2CHCCH2CH2CH]* → cyclo[CCH2CH2CHCCHCH2CH]* + H*", "values": "as above"}, {"step": "cyclo[CCH2CH2CHCCHCH2CH]* → cyclo[CCCH2CH2CCHCH2CH]* + H*", "values": "as above"}, {"step": "cyclo[CCCH2CH2CCHCH2CH]* → cyclo[CCCH2CH2CCCH2CH]* + H*", "values": "as above"}, {"step": "cyclo[CCCH2CH2CCCH2CH]* → CCH2CH2CCCH2CHC*", "values": "as above"}, {"step": "CCH2CH2CCCH2CHC* → CCH2CH2CCCHCHC* + H*", "values": "as above"}, {"step": "CCH2CH2CCCHCHC* → CCH2CH2C* + CCHCHC*", "values": "as above"}, {"step": "cyclo[CCHCHCHCH]* → CHCHCHCHC*", "rev-vdW-DF2": [-0.77, 0.88, 4.1, 5.6, 6.8], "r²SCAN+rVV10": [-0.87, 0.86, 4.3, 5.9, 7.0], "optB88-vdW": [-0.73, 0.92, 3.6, 5.3, 6.5], "RPBE": [-0.75, 0.9, 3.9, 5.5, 6.7], "bonds_at_the_saddle": "C–C 2.00 Å", "log10_prefactor": 13.4}, {"step": "CHCHCHCHC* → CCHCHCHC* + H*", "rev-vdW-DF2": [-0.17, 0.52, 9.1, 9.9, 10.5], "r²SCAN+rVV10": [-0.21, 0.49, 9.4, 10.2, 10.7], "optB88-vdW": [-0.2, 0.55, 8.8, 9.7, 10.3], "RPBE": [-0.25, 0.49, 9.4, 10.1, 10.7], "bonds_at_the_saddle": "C–H 1.32 Å", "log10_prefactor": 14.4}, {"step": "CCH2CH2C* → CCH2CHC* + H*", "values": "as above"}, {"step": "CCH2CHC* → CCHCHC* + H*", "values": "as above"}, {"step": "2 H* → H2*", "times": "5", "rev-vdW-DF2": [0.96, 1.01, 4.0, 6.0, 7.3], "r²SCAN+rVV10": [1.18, 1.19, 2.2, 4.4, 6.0], "optB88-vdW": [0.88, 0.95, 4.7, 6.5, 7.8], "RPBE": [0.77, 0.93, 4.9, 6.7, 7.9], "bonds_at_the_saddle": "H–H 0.76 Å", "log10_prefactor": 14.9}, {"step": "H2* → H2(g)", "times": "5", "rev-vdW-DF2": [0.05, 0.05, 11.1, 11.0, 11.0], "r²SCAN+rVV10": [0.06, 0.06, 11.0, 10.9, 10.9], "optB88-vdW": [0.06, 0.06, 11.0, 10.9, 10.9], "RPBE": [-0.02, 0.0, 11.8, 11.6, 11.5], "log10_prefactor": 11.4}, {"step": "Ir* → Ir(s)", "values": "as above"}]}, "by_thermodynamics": {"about": "Each reactant's most favourable overall reaction by itself or with the film, whatever its rate, among the calculated solids and this network's gases, by rev-vdW-DF2's free energy at 300 °C.", "Ir(cod)Cp": {"reaction": "Ir(cod)Cp(g) → Ir(s) + 35/4 C(s) + 17/4 CH4(g)", "electronic energy, and free energy at 200, 300 and 400 °C with each gas at 1 bar, in eV": {"rev-vdW-DF2": [-5.72, -8.02, -8.45, -8.87], "r²SCAN+rVV10": [-5.9, -8.21, -8.64, -9.05], "optB88-vdW": [-5.9, -8.2, -8.63, -9.05], "RPBE": [-4.98, -7.28, -7.71, -8.12]}, "agreement": "The functionals agree on the sign at 300 °C, where they differ by up to 0.93 eV, or 11% of its mean size."}, "HCHO": {"reaction": "HCHO(g) → 1/2 CO2(g) + 1/2 CH4(g)", "electronic energy, and free energy at 200, 300 and 400 °C with each gas at 1 bar, in eV": {"rev-vdW-DF2": [-1.35, -1.21, -1.19, -1.17], "r²SCAN+rVV10": [-1.45, -1.31, -1.29, -1.28], "optB88-vdW": [-1.33, -1.19, -1.17, -1.15], "RPBE": [-1.36, -1.22, -1.21, -1.19]}, "agreement": "The functionals agree on the sign at 300 °C, where they differ by up to 0.12 eV, or 10% of its mean size."}}, "decomposition_in_the_gas": {"method": "Single points in Gaussian bases in our DFT code, on PBE0-D3(BJ) structures, for the single steps that a search with the learned potential OrbMol-v2 found likeliest. Saddles have transition-state theory's rates, and bonds that break without one a ceiling, from rejoining at every collision. The rates are for 10 Pa of the vapour in 100 Pa of N2, and are forward ones alone, so less is lost where the products rejoin. Surfaces, chains and routes of several steps aren't counted, and can be far faster. Against 5 measured rates of silanes' and aluminium alkyls' eliminations at high pressure, the rates were off by a mean factor of 18.1 in ωB97M-V, 19.8 in PBE0-D3(BJ) and 86.0 in r²SCAN-D4. As free-energy barriers, in ωB97M-V, 8 differences between them of over 0.2 eV (0.68 on average) were 29% off, and 100% had the right sign. So ωB97M-V missed our pass mark (tenfold, with differences under 50% off and 85% right in sign). No transition metal's rate was checked, nor the slowing at low pressure. These rates aren't in the simulation.", "Ir(cod)Cp": {"fastest_at_400_°C": "Ir(cod)Cp → Ir(cyclo[CH2CH2CHCHCH2CHCHCH])Cp + H", "doubts": ["A cyclic diene can pass its hydrogens to the metal and on to another ligand, or lose them as H2, in several steps, which the total lacks."], "log10 of a ceiling on the calculated channels' forward rate per second at 200, 300 and 400 °C": {"ωB97M-V": [-25.0, -17.6, -12.3], "PBE0-D3(BJ)": [-23.2, -16.1, -11.0], "r²SCAN-D4": [-22.3, -15.3, -10.4], "ωB97M(2)": [-25.1, -17.7, -12.4]}}, "HCHO": {"fastest_at_400_°C": "HCHO → CO + H2", "log10 of the calculated channels' forward rate per second at 200, 300 and 400 °C": {"ωB97M-V": [-27.2, -20.6, -16.0], "PBE0-D3(BJ)": [-26.6, -20.1, -15.5], "r²SCAN-D4": [-25.1, -18.9, -14.5], "ωB97M(2)": [-28.1, -21.3, -16.5], "CCSD(T)": [-27.1, -20.5, -15.9]}}}}, "simulated_growth": {"about": "Simulated every 25 °C. Growth is the metal's atoms a nm² in the last cycle, and counts from 0.15. It's unlimited, as in chemical vapour deposition, if it's over 30 or if a dose of the precursor by itself still deposits over a quarter as much after 200 to 1,900 s of it, on the shared steps, which lack any traps or routes that this cycle's add. That deposit may then still be changing, by tenfold or more. What one reactant deposits otherwise is named at about that share, and etching is a net loss of the metal. Such rates assume an endless supply of gas. Self-limited growth needn't be saturated, since the cycle may clear the residues that stop a reactant by itself. A window is where growth is self-limited, the metal's share of the deposit is within 9 at.% of the film's, the precursor doesn't go on depositing with its residues, and no foreign solid is named. One is named only if it's favoured at the end of every dose (in unlimited growth, of the precursor's), among the elements and the incomplete set of compounds, nearly all binary, that were calculated. The face also has to hold over one atom a nm² of each of its foreign elements, even if only in whole ligands, so a solid may be favoured within a window too. Of several, the one that gains most for each of its atoms is named, though another may be more stable. All four functionals put every checked deposition from a halide, a carbonyl or RuO4 too far uphill, by about half of its enthalpy's mean size, so a lack of growth, or etching, may be false even where they agree.", "doubt": "The precursor's carbon has no sink in the model's main runs, so any that stays shuts the face, and limits the growth by assumption. A lack of deposition by the precursor alone, or a window's upper end, is therefore no sign that it's stable. In the other limit, if its carbon can also become graphite with no barrier, which may be too easy, the precursor alone first goes on depositing at 450 °C in rev-vdW-DF2. Only bare C atoms and chains become graphite, so any other fragments can jam the face, and delay that by over 100 K.", "rev-vdW-DF2": {"outcomes": {"50 °C": "no growth of Ir", "75 to 650 °C": "no growth of Ir, with solid C favoured"}, "°C": [100, 150, 200, 250, 300, 350, 400], "Ir in a cycle": [0, 0, 0, 0.0054, 0, 0, 0], "Ir from the precursor alone, with no sink for its carbon": [0, 0, 0, 0.0053, 0.0059, 0, 0], "Ir from the precursor alone, if its residues can form solids, and its carbon graphite, with no barrier": [0, 0, 0, 0.0053, 0.0059, 0, 0], "C left in broken ligands by its first dose": [8.3, 8.4, 8.6, 11, 17, 19, 19], "at_400_°C_where_the_cycles_give_no_growth": {"left_on_each_nm2": {"CCHCHC*": 2.8, "CCHCHCHC*": 1.3, "CCH2CH2CCCHCHC*": 0.12}}}, "r²SCAN+rVV10": {"outcomes": {"50 to 650 °C": "no growth of Ir, with solid C favoured"}, "°C": [100, 150, 200, 250, 300, 350, 400], "Ir in a cycle": [0, 0, 0, 0, 0, 0, 0], "Ir from the precursor alone, with no sink for its carbon": [0, 0, 0, 0, 0.0072, 0, 0], "Ir from the precursor alone, if its residues can form solids, and its carbon graphite, with no barrier": [0, 0, 0, 0, 0.0072, 0, 0], "C left in broken ligands by its first dose": [8.4, 8.5, 8.6, 11, 19, 20, 20], "at_400_°C_where_the_cycles_give_no_growth": {"left_on_each_nm2": {"CCHCHC*": 2.3, "CCHCHCHC*": 1.4, "CCH2CH2CCCHCHC*": 0.4}}}, "optB88-vdW": {"outcomes": {"50 °C": "no growth of Ir", "75 to 650 °C": "no growth of Ir, with solid C favoured"}, "°C": [100, 150, 200, 250, 300, 350, 400], "Ir in a cycle": [0, 0, 0, 0, 0, 0, 0], "Ir from the precursor alone, with no sink for its carbon": [0, 0, 0, 0.013, 0, 0, 0], "Ir from the precursor alone, if its residues can form solids, and its carbon graphite, with no barrier": [0, 0, 0, 0.013, 0, 0, 0], "C left in broken ligands by its first dose": [8.3, 8.3, 8.4, 9.4, 16, 19, 21], "at_400_°C_where_the_cycles_give_no_growth": {"left_on_each_nm2": {"CCHCHC*": 2.7, "CCHCHCHC*": 0.82, "CCH2CH2CCCHCHC*": 0.7}}}, "RPBE": {"outcomes": {"50 °C": "no growth of Ir, with solid C favoured", "75 to 450 °C": "no growth of Ir", "475 to 650 °C": "no growth of Ir, with solid C favoured"}, "°C": [100, 150, 200, 250, 300, 350, 400], "Ir in a cycle": [0, 0, 0, 0, 0, 0, 0], "Ir from the precursor alone, with no sink for its carbon": [0, 0, 0, 0, 0, 0, 0], "Ir from the precursor alone, if its residues can form solids, and its carbon graphite, with no barrier": [0, 0, 0, 0, 0, 0, 0], "C left in broken ligands by its first dose": [0, 0, 0, 0, 0, 0, 0], "at_400_°C_where_the_cycles_give_no_growth": {"left_on_each_nm2": {"C*": 0.42}, "most_limiting_step": "Ir(cod)(Cp)* → Ir(cyclo[CCHCHCHCH])(cod)* + H*, in the dose and purge of Ir(cod)Cp. Its barrier on the bare face is 0.04 eV. Made ten times faster both ways, it raises the growth a few cycles later from 5.7e-05 to 0.0002, the most of 40 tried that pile up no residue. Over the last 20 of 200 more cycles the mean growth is 0.00011 with that haste, and 3e-05 without."}}, "rev-vdW-DF2, if every adsorbate crowds every other": {"50 to 75 °C": "no growth of Ir", "100 to 600 °C": "no growth of Ir, with solid C favoured", "625 to 650 °C": "unlimited growth, with solid C favoured"}}, "one_simulated_cycle": {"about": "Cycle 100 of rev-vdW-DF2's simulation at 400 °C, on each nm². Only the largest amounts are given.", "doses": [{"dose": "Ir(cod)Cp", "gases_given_off_less_taken_up": {}, "left_after_its_purge": {"CCHCHC*": 2.8, "CCHCHCHC*": 1.3, "CCH2CH2CCCHCHC*": 0.12}}, {"dose": "HCHO", "gases_given_off_less_taken_up": {"HCHO(g)": -1.7, "CO(g)": 1.7, "H2(g)": 1.7}, "left_after_its_purge": {"CCHCHC*": 2.8, "CCHCHCHC*": 1.3, "CCH2CH2CCCHCHC*": 0.12}}]}, "simulated_window_up_to_400_°C": {"rev-vdW-DF2": "none", "r²SCAN+rVV10": "none", "optB88-vdW": "none", "RPBE": "none", "agreement": "No functional has one.", "rev-vdW-DF2, if every adsorbate crowds every other": "none"}}